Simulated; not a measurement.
{"formula": "MgPd2In2", "space_group": "P4/mbm", "property": "electric field gradients and quadrupole couplings", "method": {"name": "r²SCAN", "program": "our DFT code", "known_error": "In our tests on 74 crystals, 83 quadrupole couplings of various elements lay typically 10% from the measured ones, and within 25% four times in five, though small ones can be far off."}, "notes": ["The gradients are for atoms at rest. Vzz is the tensor's principal value of largest size. A coupling is the size of eQVzz/h, for the isotope's tabulated quadrupole moment Q (Stone, IAEA, INDC(NDS)-0833, 2021).", "Spin–orbit coupling is left out, which can move the gradients at and beside In. In our tests it moved some heavy elements' by next to nothing, and Bi's in Bi₂Se₃ by over half.", "The gradient at Pd is what is left of large parts that cancel. In our repeats of gradients over 0.3 × 10²¹ V/m² that passed our other checks, our DFT code's and VASP's sizes differed by over a quarter at 3 of 36 sites of Pd and 12 of 55 of Pt."], "caution": "Some of these results are doubtful; see the notes after them.", "structure": {"cell": {"a": 7.321, "c": 3.474}, "sites": [["Mg", "2a", 0, 0, 0], ["Pd", "4g", 0.1449, 0.6449, 0], ["In", "4h", 0.3455, 0.8455, 0.5]], "relaxed_in": "r²SCAN", "starting_structure": "a calculated one from the Alexandria database"}, "values": {"sites": {"Mg": {"Vzz_1e21_V_per_m2": 2.38, "asymmetry": 0.0, "isotope": "25Mg", "quadrupole_coupling_size_MHz": 11.4, "highest_NQR_line_MHz": 3.43}, "Pd": {"Vzz_1e21_V_per_m2": -3.36, "asymmetry": 0.78, "isotope": "105Pd", "quadrupole_coupling_size_MHz": 53.7, "highest_NQR_line_MHz": 14.7}, "In": {"Vzz_1e21_V_per_m2": 6.55, "asymmetry": 0.53, "Vzz_axis": "at right angles to c", "isotope": "115In", "quadrupole_coupling_size_MHz": 122, "highest_NQR_line_MHz": 19.9}}}, "ground_state": {"method": "r²SCAN", "program": "our DFT code", "energy_above_hull_meV_per_atom": 59, "magnetic_order": "none"}, "notes_on_the_results": {"notes": ["By Löwdin's projections, In's p orbital along the axis of Vzz holds 0.87 electrons, and the two across it 0.81 each on average. These counts move charge from anions to cations, so they compare only between sites with like neighbours, and to about 0.03 electron. In our tests an imbalance of under 0.2 electron followed the gradient poorly.", "At Mg and Pd, a coarser mesh of k-points may change the gradient by up to a quarter, or by 0.04 × 10²¹ V/m² where it is small.", "The remaining notes are on the crystal's structure and ground state.", "The crystal lies 59 meV per atom above another structure of this formula, one from Alexandria in space group P-3m1."]}, "run_times": {"this_property": ["Our DFT code, r²SCAN single point with electric field gradients (10 atoms, 2,048 k-points): 18 s on 16 vCPUs (Intel Xeon).", "Our DFT code, r²SCAN single point with electric field gradients (10 atoms, 936 k-points): 21 s on 4 vCPUs (AMD EPYC).", "Our DFT code, r²SCAN single point (10 atoms, 448 k-points): 17 s on 4 vCPUs (AMD EPYC).", "Together these used 7.3 vCPU-minutes."]}}